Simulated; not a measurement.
{"material": "amorphous SiO₂/largely crystalline HfO₂ with an oxide layer of 75% Ti and 25% Ga", "family": "dipole layers between amorphous silica and largely crystalline hafnia", "design": {"dopant": "Ga", "codopant": "Ti", "share": 75}, "added_cations_1e14_per_cm2": {"Ga": 1.81, "Ti": 5.44}, "method": "Learned potentials made this structure. NEP89 quenched the two films, and PET-MAD relaxed them, and then, with every mass set to 25 u, melted the middle of the stack at 5000 K, held it at 3200 K for 4.5 ps, cooled it to 1400 K in 9 ps and then to 100 K, and relaxed it. r²SCAN at 500 eV (PAW, Γ point, dipole correction) then relaxed it for up to 12 steps, towards 0.12 eV/Å. Atoms tagged 0 stayed where the potentials put them, and those tagged 2 moved as one body. The undoped stacks' and crystalline oxides' values were calculated beforehand in the DFT code, with the same PAW files. A threshold shift is the vacuum step of a blank, which is the same stack with a layer of HfO₂, less this stack's.", "check_against_measurements": "This method missed its check: for six elements, differences between mean shifts were 0.32 V off, where 0.25 was allowed and predicting no change gives 0.44. That supports a large change's direction, and not its size. The other quantities are unchecked. No measured shift was compared for Ga. Measured with Ti alone, in other stacks: about +0.25 V for 1 nm of its oxide (Maeng et al., Applied Physics Letters 96, 082905, 2010).", "limits": "There is no silicon channel, gate metal or fixed charge, and the layer was put at the interface by hand. The potentials have no explicit long-range electrostatics. PET-MAD's energies favour large dipoles more than r²SCAN's do, so it probably exaggerates differences between layers. The slab's free faces can set its gap. The melt's height is fixed by an assumed volume for each oxide, which the added thickness mostly repeats.", "note": "This is one small glass. Its step scatters from glass to glass by 0.6 to 1.2 V, depending on the layer, so only the mean of many is a prediction. A state's shares are as the DFT code divides it among the atoms, and another division would give other shares.", "zero_of_the_shifts": "The blank only adds HfO₂ to HfO₂, which should shift nothing, yet its vacuum step lies 0.26 ± 0.05 V from that of the stack with no layer, for an unknown cause. So the zero of these shifts is unsure by about that much, and those from the blank were mostly more negative than the measured ones.", "threshold_shift_of_all_cells_V": {"mean": 0.003, "standard_error": 0.065, "cells": 126, "mean_from_the_stack_with_no_layer": 0.259}, "r2SCAN": {"vacuum_step_hafnia_less_silica_eV": -0.027, "slab_gap_eV": 1.742, "highest_filled_state_shares": {"O": 0.95, "Si": 0.0, "Hf": 0.05, "Ga": 0.0, "Ti": 0.0}, "lowest_empty_state_shares": {"O": 0.21, "Si": 0.01, "Hf": 0.0, "Ga": 0.0, "Ti": 0.78}, "threshold_shift_V": -0.769, "largest_force_left_eV_per_angstrom": 0.063, "dopants": {"Ga": {"effective_coordination_number": 3.8, "oxygen_bond_angstrom": 1.859, "share_of_its_oxygens_on_Si": 0.12, "share_of_its_oxygens_on_Hf": 0.62}, "Ti": {"effective_coordination_number": 3.87, "oxygen_bond_angstrom": 1.831, "share_of_its_oxygens_on_Si": 0.23, "share_of_its_oxygens_on_Hf": 0.64}}, "Si_O_Si_bridges": 43, "oxygens_on_one_Si": 10, "O_O_bonds": 0}, "structure_from_the_learned_potentials": {"cell_angstrom": [10.5, 10.5, 29.0], "elements": "O Si O O Si O O O Si O O O Si Si O O Si O O Si Si Si O O O O O O O Si Si O O Si O Si Si O Si O O O O O O O Si O O Si O Si O Si O Si O O O Si O O O Si O O Si Si O O O O O O Hf O O Hf O Hf O Hf O O Hf O O O O O O Hf O O Hf Hf O O Hf O Hf O O O O O O Hf Hf Hf O Hf O Hf Hf O Hf O O O O Hf O O O Hf Hf O O Hf O O O Hf O O Hf O O O Hf O O O O O O O Ga O Ti Ti O O O Ti O O O O Ga O Ti Ti O Ti O", "tags": "11101001111001111000000001101101110011010000100011111010011010010000101122212222121121212211212111112211211111222112112211221221122212111222122111111111111111111111111", "positions_angstrom": [[0.37, 7.483, 12.926], [10.061, 0.596, 14.171], [6.0, 6.2, 9.191], [5.727, 4.44, 7.451], [4.431, 7.159, 11.798], [9.86, 3.636, 6.051], [4.069, 10.345, 7.789], [7.552, 8.024, 10.668], [0.116, 10.344, 11.234], [7.006, 3.969, 9.934], [4.975, 2.081, 11.745], [3.89, 1.062, 5.447], [5.192, 7.603, 6.235], [6.152, 1.05, 11.009], [0.468, 3.863, 13.564], [3.22, 5.731, 9.189], [1.63, 6.004, 9.41], [2.062, 2.992, 5.8], [9.553, 6.292, 6.209], [6.739, 4.906, 8.608], [4.602, 10.347, 6.244], [10.162, 10.208, 6.677], [0.714, 2.523, 7.987], [4.682, 3.587, 5.363], [3.867, 2.398, 7.706], [6.281, 10.111, 11.676], [1.435, 9.479, 11.51], [0.279, 1.008, 5.879], [8.977, 2.419, 9.207], [8.498, 8.658, 9.521], [3.622, 2.554, 6.086], [4.35, 7.818, 10.295], [4.714, 5.561, 11.644], [2.588, 0.298, 14.3], [6.201, 0.14, 6.412], [4.479, 6.776, 9.079], [1.523, 7.878, 11.897], [0.484, 1.309, 10.47], [4.22, 1.172, 8.731], [2.419, 2.899, 11.829], [7.399, 4.626, 5.475], [4.439, 8.884, 5.537], [8.222, 4.952, 7.922], [5.248, 6.187, 5.44], [5.693, 1.158, 9.446], [1.017, 6.368, 7.916], [5.783, 4.693, 5.858], [9.318, 7.638, 8.544], [1.026, 4.727, 10.301], [6.982, 8.641, 12.098], [3.236, 1.116, 10.048], [3.358, 1.615, 11.59], [9.982, 0.344, 12.586], [8.778, 4.847, 6.375], [3.512, 0.697, 15.537], [7.301, 9.563, 6.914], [8.658, 9.953, 6.136], [1.169, 1.196, 14.404], [2.989, 7.45, 12.465], [10.303, 7.266, 7.3], [7.539, 1.784, 11.261], [10.142, 0.188, 8.231], [4.367, 7.405, 7.605], [8.208, 3.026, 10.491], [7.586, 9.566, 8.517], [0.325, 8.695, 6.646], [10.347, 1.604, 8.998], [0.586, 2.57, 6.372], [9.317, 3.579, 11.569], [6.732, 8.081, 6.512], [9.521, 9.568, 10.383], [5.669, 7.802, 12.582], [8.687, 9.556, 21.623], [5.187, 6.834, 21.822], [1.688, 8.308, 23.208], [6.89, 9.197, 18.034], [3.429, 1.912, 23.632], [10.434, 0.471, 22.102], [5.18, 4.304, 21.625], [10.434, 5.72, 22.109], [0.084, 2.75, 16.526], [5.189, 8.307, 23.212], [1.589, 0.714, 17.815], [8.889, 5.69, 14.494], [6.935, 0.47, 22.109], [9.375, 8.286, 18.793], [6.933, 1.909, 23.637], [1.338, 7.229, 10.406], [10.437, 9.603, 23.575], [1.685, 6.833, 21.82], [5.228, 0.879, 17.96], [4.359, 4.824, 16.001], [1.684, 1.584, 21.816], [7.992, 7.686, 15.891], [8.681, 3.056, 23.213], [1.731, 9.842, 19.348], [10.415, 3.1, 19.254], [3.47, 0.063, 19.954], [8.645, 3.74, 13.958], [1.641, 5.539, 17.947], [1.682, 3.056, 23.209], [6.94, 9.603, 23.585], [0.139, 7.232, 16.147], [6.975, 3.963, 12.919], [3.437, 7.164, 23.632], [7.79, 3.661, 15.783], [4.829, 7.698, 19.257], [5.254, 9.739, 19.291], [9.632, 7.814, 14.499], [10.415, 6.806, 18.042], [10.434, 1.909, 23.633], [3.435, 5.72, 22.107], [8.686, 6.834, 21.821], [6.941, 2.089, 16.996], [3.171, 6.958, 18.209], [8.684, 1.587, 21.82], [8.614, 4.385, 19.467], [10.38, 5.566, 19.938], [3.439, 9.606, 23.583], [10.438, 7.161, 23.636], [2.755, 3.415, 15.94], [8.603, 9.944, 19.326], [5.192, 9.554, 21.627], [5.185, 1.583, 21.823], [6.978, 5.557, 19.991], [8.688, 8.307, 23.21], [6.934, 5.719, 22.11], [3.38, 6.82, 16.113], [8.754, 5.532, 17.736], [3.434, 0.47, 22.106], [6.925, 4.352, 23.586], [1.691, 9.555, 21.622], [3.336, 5.647, 20.016], [5.181, 3.058, 23.211], [6.866, 0.168, 20.068], [10.475, 0.241, 19.904], [1.686, 4.281, 19.502], [8.676, 4.306, 21.628], [6.939, 7.16, 23.637], [1.682, 4.305, 21.626], [3.588, 1.83, 17.279], [10.427, 4.352, 23.582], [3.43, 4.355, 23.583], [2.356, 9.221, 14.496], [7.144, 0.433, 15.833], [3.34, 9.04, 17.604], [9.152, 1.876, 14.367], [4.608, 5.388, 17.911], [5.246, 5.826, 19.59], [8.893, 0.851, 17.865], [5.246, 4.058, 12.524], [6.923, 9.213, 16.214], [9.915, 9.766, 15.005], [7.533, 3.01, 18.638], [6.118, 5.722, 15.676], [0.732, 3.618, 11.706], [5.295, 8.813, 15.506], [8.084, 8.601, 13.233], [2.831, 2.895, 18.782], [3.17, 0.593, 12.804], [1.198, 3.074, 15.135], [1.511, 7.907, 18.997], [0.003, 1.736, 17.989], [3.564, 8.652, 15.815], [5.181, 3.028, 16.616], [7.819, 5.743, 16.048], [4.41, 4.24, 13.993]]}, "structure_after_r2SCAN": {"cell_angstrom": [10.5, 10.5, 29.0], "elements": "O Si O O Si O O O Si O O O Si Si O O Si O O Si Si Si O O O O O O O Si Si O O Si O Si Si O Si O O O O O O O Si O O Si O Si O Si O Si O O O Si O O O Si O O Si Si O O O O O O Hf O O Hf O Hf O Hf O O Hf O O O O O O Hf O O Hf Hf O O Hf O Hf O O O O O O Hf Hf Hf O Hf O Hf Hf O Hf O O O O Hf O O O Hf Hf O O Hf O O O Hf O O Hf O O O Hf O O O O O O O Ga O Ti Ti O O O Ti O O O O Ga O Ti Ti O Ti O", "tags": "11101001111001111000000001101101110011010000100011111010011010010000101122212222121121212211212111112211211111222112112211221221122212111222122111111111111111111111111", "positions_angstrom": [[0.328, 7.671, 12.889], [9.938, 0.836, 14.106], [6.004, 6.205, 9.185], [5.727, 4.44, 7.451], [4.392, 7.23, 11.773], [9.86, 3.636, 6.051], [4.069, 10.345, 7.789], [7.516, 8.069, 10.65], [0.13, 10.372, 11.215], [6.982, 3.951, 9.906], [4.915, 2.17, 11.696], [3.89, 1.062, 5.447], [5.192, 7.603, 6.235], [6.089, 1.12, 11.001], [0.398, 4.178, 13.481], [3.215, 5.741, 9.18], [1.631, 6.046, 9.406], [2.062, 2.992, 5.8], [9.553, 6.292, 6.209], [6.739, 4.906, 8.608], [4.602, 10.347, 6.244], [10.162, 10.208, 6.677], [0.714, 2.523, 7.987], [4.682, 3.587, 5.363], [3.867, 2.398, 7.706], [6.147, 10.158, 11.614], [1.484, 9.55, 11.419], [0.279, 1.008, 5.879], [8.949, 2.376, 9.198], [8.504, 8.67, 9.523], [3.622, 2.554, 6.086], [4.332, 7.862, 10.258], [4.609, 5.632, 11.584], [2.433, 0.604, 14.264], [6.201, 0.14, 6.412], [4.479, 6.776, 9.079], [1.52, 7.976, 11.879], [0.494, 1.315, 10.447], [4.22, 1.172, 8.731], [2.365, 3.054, 11.72], [7.399, 4.626, 5.475], [4.439, 8.884, 5.537], [8.222, 4.952, 7.922], [5.248, 6.187, 5.44], [5.69, 1.215, 9.421], [1.017, 6.368, 7.916], [5.783, 4.693, 5.858], [9.318, 7.638, 8.544], [0.934, 4.796, 10.212], [6.911, 8.73, 12.044], [3.215, 1.155, 10.02], [3.284, 1.751, 11.527], [10.015, 0.37, 12.57], [8.778, 4.847, 6.375], [3.369, 1.065, 15.458], [7.301, 9.563, 6.914], [8.658, 9.953, 6.136], [1.019, 1.501, 14.348], [2.979, 7.564, 12.485], [10.303, 7.266, 7.3], [7.496, 1.808, 11.276], [10.142, 0.188, 8.231], [4.367, 7.405, 7.605], [8.187, 3.018, 10.472], [7.586, 9.566, 8.517], [0.325, 8.695, 6.646], [10.347, 1.604, 8.998], [0.586, 2.57, 6.372], [9.288, 3.64, 11.495], [6.732, 8.081, 6.512], [9.53, 9.569, 10.388], [5.654, 7.83, 12.548], [8.468, 10.015, 21.466], [4.968, 7.293, 21.665], [1.469, 8.767, 23.051], [6.709, 9.588, 17.896], [3.21, 2.371, 23.474], [10.215, 0.93, 21.944], [4.961, 4.763, 21.468], [10.215, 6.179, 21.951], [-0.166, 3.116, 16.351], [4.97, 8.766, 23.055], [1.382, 1.12, 17.673], [8.774, 5.996, 14.418], [6.716, 0.929, 21.952], [9.216, 8.726, 18.641], [6.714, 2.368, 23.48], [1.374, 7.266, 10.412], [10.218, 10.062, 23.418], [1.466, 7.292, 21.663], [5.063, 1.26, 17.838], [4.213, 5.164, 15.892], [1.465, 2.043, 21.659], [7.866, 8.015, 15.788], [8.462, 3.515, 23.056], [1.499, 10.261, 19.226], [10.215, 3.523, 19.083], [3.254, 0.485, 19.77], [8.516, 4.013, 13.946], [1.466, 5.937, 17.816], [1.462, 3.514, 23.052], [6.721, 10.062, 23.428], [0.043, 7.574, 16.057], [6.91, 4.156, 12.815], [3.218, 7.622, 23.474], [7.613, 3.946, 15.685], [4.65, 8.079, 19.127], [5.043, 10.111, 19.158], [9.558, 8.1, 14.431], [10.233, 7.2, 17.95], [10.214, 2.368, 23.476], [3.216, 6.179, 21.95], [8.467, 7.293, 21.664], [6.736, 2.418, 16.94], [2.995, 7.349, 18.064], [8.465, 2.046, 21.662], [8.398, 4.798, 19.327], [10.174, 5.992, 19.787], [3.22, 10.065, 23.426], [10.219, 7.62, 23.479], [2.58, 3.781, 15.888], [8.394, 10.356, 19.199], [4.973, 10.013, 21.47], [4.966, 2.042, 21.666], [6.788, 6.002, 19.837], [8.469, 8.766, 23.052], [6.715, 6.178, 21.953], [3.26, 7.17, 15.977], [8.582, 5.91, 17.594], [3.215, 0.929, 21.949], [6.706, 4.811, 23.429], [1.472, 10.014, 21.465], [3.122, 6.073, 19.863], [4.962, 3.517, 23.054], [6.649, 0.582, 19.909], [10.257, 0.692, 19.748], [1.486, 4.688, 19.368], [8.456, 4.765, 21.471], [6.72, 7.619, 23.48], [1.462, 4.764, 21.469], [3.402, 2.207, 17.212], [10.208, 4.811, 23.425], [3.211, 4.814, 23.426], [2.172, 9.534, 14.456], [6.991, 0.816, 15.696], [3.24, 9.405, 17.441], [9.016, 2.118, 14.12], [4.449, 5.766, 17.784], [5.038, 6.192, 19.477], [8.663, 1.268, 17.738], [5.169, 4.149, 12.479], [6.808, 9.592, 16.079], [9.729, 10.07, 15.024], [7.325, 3.401, 18.553], [5.953, 6.048, 15.478], [0.665, 3.794, 11.695], [5.205, 9.176, 15.326], [8.014, 8.82, 13.163], [2.639, 3.291, 18.698], [3.034, 0.79, 12.764], [1.058, 3.386, 15.06], [1.345, 8.337, 18.828], [-0.215, 2.136, 17.86], [3.476, 8.978, 15.685], [4.998, 3.406, 16.564], [7.646, 6.124, 15.92], [4.334, 4.338, 13.941]]}, "run_times": ["melt and quench of 2 cells with the learned potential PET-MAD, 64 runs (167 atoms): 2,525 to 5,817 s each on 4 vCPUs (AMD EPYC, Intel Xeon).", "r²SCAN relaxation, 128 runs (167 atoms): 104 to 1,191 s each on 16 vCPUs (AMD EPYC, Intel Xeon).", "HSE06 single point, 4 runs (167 atoms): 773 to 1,158 s each on 16 vCPUs (Intel Xeon)."]}